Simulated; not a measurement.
{"step": "Al(CH3)3Cl* → Al(CH3)3* + Cl*", "face": "CoAl(110)", "about": "Part of a network of reactions for the thermal atomic layer deposition of CoAl on itself. The slab was cut from the crystal at rev-vdW-DF2's lattice (a = 2.839 Å), and is 6.2 Å thick, with its lowest 50% of atoms held and Al and Co outermost. It's the face that NiAl and RhAl have lowest in rev-vdW-DF2, and its surface energy is 5% above that of CoAl's own lowest, (210), at the middle of the film's range of chemical potentials. In rev-vdW-DF2's tests of this slab with Cl, CO and an adatom, a finer k-mesh than the energies' moved an energy of adsorption by up to 0.02 eV (0.8%), a wider cell (where the site was the same) by 0.006 eV (0.3%), and more held layers by 0.04 eV (1.9%), where the percentages are of those energies' mean size. The clean slab has no moment in rev-vdW-DF2, but r²SCAN+rVV10 has a magnetic state that is 41 meV an atom lower, which isn't used.", "method": "Plane-wave PAW DFT in our DFT code. rev-vdW-DF2 made the structures and vibrations, from starts that learned potentials proposed, and r²SCAN+rVV10, optB88-vdW and RPBE are single points on those structures. optB88-vdW is close kin to rev-vdW-DF2, so their agreement shows little, and RPBE has no dispersion, so it binds large fragments too weakly. A star marks what is adsorbed. Each fragment is alone in its cell on a clean face, where a film that grows is crowded and rough. Energies are electronic, with no zero-point energy unless they say so. The slab is Al32Co32, with its lowest 32 atoms held, in a cell of 0.91 nm² by 25 Å, with a dipole correction. Its k-mesh is 2×2 shifted for structures and 3×3 shifted for energies, which are extrapolated from a Gaussian smearing of 0.2 eV. Each energy had a search for lower electronic states. rev-vdW-DF2's also tested for a magnet, and the other methods have spin only where it found one. Wavenumbers are with the slab held still, so by the reduced mass the stretch of a bond to one of its atoms is too low, by up to about half where that atom is much the lighter. Reactants and products are each at their lowest found, and apart, from runs that aren't among those timed here. For a metal complex that any cycle doses, a whole silane, H2, O2, O3 and N2O, that is only among the forms in which it lands from the gas. Atoms count as bonded within 1.22 times the sum of their covalent radii plus 0.1 Å, and hollows of different stacking aren't told apart.", "search": "The learned potential PET-MAD began 36 scans and 80 guesses with the bonds half made, and refined the lowest, which it also tried at 24 other places. Another learned potential climbed from 32 copies of the lowest tops. DFT tried 5 of the lowest paths, and a lower one may exist. Moves between sites and conformers are taken to be faster than the step. One calculator jumped between all these structures, which is the likely cause of any warning on its trajectory's energy.", "known_errors": ["Against 15 barriers of small molecules on Ru, Rh, Ir and NiAl, derived from measurements (three are those of functionals that match molecular beams, one of them RPBE), the mean absolute error was 0.41 eV (46% of the mean size) in rev-vdW-DF2, 0.50 (55%) in r²SCAN+rVV10, 0.35 (39%) in optB88-vdW and 0.16 (18%) in RPBE. On average rev-vdW-DF2 put the 7 from the gas 0.56 eV (77%) too low, the 5 splittings on the surface 0.29 eV (31%) too low and the 3 recombinations 0.28 eV (22%) too high. In rev-vdW-DF2, 29 differences between them of over 0.2 eV (0.87 on average) were 58% off, and 86% had the right sign. So rev-vdW-DF2 missed our pass mark (0.2 eV and 25%, with differences under 50% off and 85% right in sign). RPBE met it. Trends between faces are barely tested. No measured case had a halogen, a precursor or a large ligand, or was on Mo or a silicide.", "In all 26 whole reactions that were checked against tabulated enthalpies (of metal halides, carbonyls and RuO₄), all four methods put the way from the gaseous precursor to the film too far uphill, by a mean 1.6 to 1.9 eV a molecule (47% to 57% of the mean size). Their spread doesn't show this error, and how it's shared among the steps is unknown.", "A random 162 steps were searched again on PET-MAD alone, about three times as hard and from another seed. In rev-vdW-DF2 its top was over 0.1 eV lower (about 14% of a typical barrier) in 24, and that much higher in 11. Only 10 of the lower ones were converged saddles that lead to the products, and those were at most 0.5 eV lower.", "As a test of the program alone, VASP made r²SCAN+rVV10 single points on the same structures for 1099 steps of smaller fragments without spin. Its barriers differed from our DFT code's by a mean 0.004 eV (0.6% of their mean size), and by at most 0.03."], "outcome": "The top is a saddle that was converged on DFT's forces, with a negative curvature along its mode. DFT relaxations from its two sides gave the structures before and after it. Those could stop at 0.05 eV/Å, so either may be a shelf and no true minimum.", "top_above_the_reactants_eV": {"rev-vdW-DF2": 0.12, "r²SCAN+rVV10": 0.12, "optB88-vdW": 0.13, "RPBE": 0.14, "range": "0.02 eV, 16% of their mean size (0.01 eV without RPBE)"}, "reaction_energy_eV": {"rev-vdW-DF2": -0.69, "r²SCAN+rVV10": -0.95, "optB88-vdW": -0.49, "RPBE": -0.31, "range": "0.64 eV, 105% of their mean size (0.46 eV without RPBE)", "signs": "agree"}, "rates": {"about": "By transition-state theory, at kT/h over the highest in free energy of the top and the two sides, with no tunnelling, diffusion or count of equivalent paths. Where two fragments meet, a constant is per site, and is to be multiplied by both coverages. The adsorbate's atoms vibrate harmonically on a rigid slab, with imaginary modes and those under 50 cm⁻¹ raised to that, which understates the entropy of what is loosely bound.", "°C": [200, 300, 400], "forward": {"rev-vdW-DF2_zero_point_change_to_the_top_eV": -0.02, "rev-vdW-DF2_prefactor_over_the_top_at_300_°C_per_s": "8.2e+12", "log10_rate_constant_per_s": {"rev-vdW-DF2": [11.8, 12.0, 12.2], "r²SCAN+rVV10": [11.8, 12.0, 12.2], "optB88-vdW": [11.7, 11.9, 12.1], "RPBE": [11.6, 11.8, 12.0], "range": [0.2, 0.2, 0.2], "range_without_RPBE": [0.1, 0.1, 0.1]}}, "backward": {"rev-vdW-DF2_zero_point_change_to_the_top_eV": -0.05, "rev-vdW-DF2_prefactor_over_the_top_at_300_°C_per_s": "2.5e+14", "log10_rate_constant_per_s": {"rev-vdW-DF2": [6.2, 7.7, 8.7], "r²SCAN+rVV10": [3.5, 5.4, 6.8], "optB88-vdW": [8.3, 9.4, 10.2], "RPBE": [10.1, 10.9, 11.5], "range": [6.6, 5.5, 4.7], "range_without_RPBE": [4.8, 4.0, 3.4]}}}, "in_rev-vdW-DF2": {"apart": {"Al(CH3)3Cl*": "H to 1 Co; Cl to 1 Co", "Al(CH3)3*": "Al to 1 Al and 2 Co; C to 1 Co (×2)", "Cl*": "Cl to 1 Al and 2 Co"}, "along_the_path": {"before": {"eV_against_the_top_on_the_structures_mesh": -0.14, "parting_Al1–Cl14_Å": 2.41, "bonded": "H to 1 Co; Cl to 1 Co"}, "top": {"eV_against_the_top_on_the_structures_mesh": 0.0, "parting_Al1–Cl14_Å": 2.83, "bonded": "H to 1 Co; Cl to 1 Al and 2 Co"}, "after": {"eV_against_the_top_on_the_structures_mesh": -0.01, "parting_Al1–Cl14_Å": 3.18, "bonded": "H to 1 Co; Cl to 1 Al and 2 Co"}}, "at_the_top": {"bonds_to_the_slab_Å": {"H3–Co(s)": [1.81], "Cl14–Co(s)": [2.33, 2.57], "Cl14–Al(s)": [2.54]}, "own_bonds_Å": {"Al1–C2": 2.02, "C2–H3": 1.14, "Al1–C6": 1.96, "Al1–C10": 1.96, "Al1–Cl14": 2.83}, "bader_charge_e": -0.64, "bader_charges_e": {"Al1": 2.25, "C2": -0.68, "C6": -0.73, "C10": -0.72, "Cl14": -0.7}, "work_function_eV": {"clean": 5.0, "with_it": 4.68}, "d_band_centre_of_the_bonded_atoms_when_clean_eV": -0.72, "largest_move_of_a_slab_atom_Å": 0.13, "wavenumbers_cm-1": "36i 2i 45 49 60 69 101 105 113 124 144 169 201 208 222 493 569 584 592 645 661 712 737 848 1016 1181 1185 1229 1390 1394 1397 1400 1405 2445 2914 2922 2977 2988 2989 2999 3007 3055", "structure_Å": "Al1 0.00 0.00 3.67; C2 1.34 1.01 2.53; H3 0.91 0.66 1.54; H4 1.26 2.09 2.67; H5 2.37 0.66 2.66; C6 -1.71 0.93 3.95; H7 -2.48 0.26 4.35; H8 -1.58 1.75 4.67; H9 -2.10 1.38 3.02; C10 0.70 -1.48 4.74; H11 -0.11 -2.13 5.13; H12 1.39 -2.12 4.16; H13 1.26 -1.11 5.61; Cl14 -1.17 -1.79 1.82; Co(s) 1.47 1.25 -0.08; Al(s) -2.70 -0.98 -0.04; Co(s) -1.74 -3.33 -0.15; Co(s) -0.17 -1.14 -0.17"}}, "run_times": ["a search for a fragment's poses with the learned potential PET-MAD (78 atoms): 296 s on 16 vCPUs (AMD EPYC).", "a search for a step's saddles with the learned potential PET-MAD (78 atoms): 2,703 s on 16 vCPUs (AMD EPYC).", "rev-vdW-DF2 search for a saddle and its ends in our DFT code, with the learned potential PET-MAD choosing the steps, 2 runs (78 atoms): 263 to 2,285 s each on 16 vCPUs (AMD EPYC).", "rev-vdW-DF2 relaxation of a slab in our DFT code (64 atoms): 17 s on 16 vCPUs (AMD EPYC).", "rev-vdW-DF2 single point on a slab in our DFT code, with a search for lower electronic states, 3 runs (64 to 78 atoms): 11 to 729 s each on 16 vCPUs (AMD EPYC).", "r²SCAN+rVV10 single point on a slab in our DFT code, with a search for lower electronic states, 2 runs (64 to 78 atoms): 66 to 159 s each on 16 vCPUs (AMD EPYC).", "optB88-vdW single point on a slab in our DFT code, with a search for lower electronic states, 2 runs (64 to 78 atoms): 23 to 44 s each on 16 vCPUs (AMD EPYC, Intel Xeon).", "RPBE single point on a slab in our DFT code, with a search for lower electronic states, 2 runs (64 to 78 atoms): 18 to 30 s each on 16 vCPUs (AMD EPYC).", "searches for saddles and their ends with a learned potential, and not DFT (78 atoms): 7 s on one shared H100.", "rev-vdW-DF2 force constants of an adsorbate by finite differences in our DFT code, 3 runs (78 atoms): 430 to 474 s each on 16 vCPUs (AMD EPYC)."]}